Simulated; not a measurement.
{"formula": "Mg2GeI6", "space_group": "P-31m", "property": "effective masses", "method": {"name": "r²SCAN+rVV10 without spin–orbit coupling or phonons, as the bare bands' conductivity masses, averaged over each edge's carriers at 300 K", "program": "The DFT code and BoltzTraP2 26.3.1", "known_error": "In our tests against HSE06 with spin–orbit coupling, r²SCAN's mean masses were 8% off for the electrons of 12 semiconductors and 13% off for the holes of nine, which were mostly too light."}, "notes": ["A carrier's mass is the harmonic mean over directions.", "The distance to the next band is the least at one k-point, among the states within 0.1 eV of the edge.", "Spin–orbit coupling on its heavy atoms can change the masses markedly.", "Coordinates of k are in the reciprocal axes of the conventional cell.", "The remaining notes are on the crystal's structure and ground state.", "The gap of a halide in r²SCAN+rVV10 is typically 25 to 35% too narrow, by our tests."], "structure": {"cell": {"a": 7.251, "c": 6.878}, "sites": [["Mg", "2c", "1/3", "2/3", 0], ["Ge", "1a", 0, 0, 0], ["I", "6k", 0.3407, 0, 0.2454]], "relaxed_in": "r²SCAN+rVV10", "starting_structure": "a calculated one from the Alexandria database"}, "values": {"electron_mass_mₑ": 0.74, "electron_masses_by_direction_mₑ": {"in the ab plane": 0.82, "along c": 0.63}, "electron_density_of_states_mass_mₑ": 2.2, "effective_density_of_conduction_states_at_300_K_per_cm3": 8.1e+19, "conduction_bottom_at": "near k = (0.32, 0.29, 0.22)", "distance_to_the_next_conduction_band_eV": 0.0, "hole_mass_mₑ": 1.4, "hole_masses_by_direction_mₑ": {"in the ab plane": 1.7, "along c": 0.95}, "hole_density_of_states_mass_mₑ": 2.4, "effective_density_of_valence_states_at_300_K_per_cm3": 9.3e+19, "valence_top_at": "near k = (0.06, 0.02, 0.5)", "distance_to_the_next_valence_band_eV": 0.79}, "ground_state": {"method": "r²SCAN+rVV10", "program": "dft", "energy_above_hull_meV_per_atom": 2, "magnetic_order": "none"}, "run_times": {"this_property": ["r²SCAN+rVV10 single point with band energies, 3 runs (9 atoms, 4×4×4 k-mesh): from 9 s (bands at 2 k-points) to 24 s (bands at 34 k-points) on 4 vCPUs, summing to 46 s.", "r²SCAN+rVV10 single point with band energies, 4 runs (9 atoms, 4×4×4 k-mesh): from 9 s (bands at 193 k-points) to 33 s (bands at 320 k-points) on 16 vCPUs (AMD EPYC), summing to 69 s.", "BoltzTraP2, band interpolation and Boltzmann transport (9 atoms, 4 bands, 468 irreducible k-points): 13 s on 4 vCPUs (AMD EPYC).", "Together these used 22 vCPU-minutes."]}}